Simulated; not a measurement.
{"formula": "GdZnSbO", "space_group": "P4/nmm", "property": "magnetocrystalline anisotropy and orbital moments", "method": {"name": "r²SCAN with spin–orbit coupling, in the projected form, by second variation, and then self-consistently", "program": "dft", "known_error": "On insulators of Gd and Eu in our tests, the results that passed our checks missed the measured anisotropy by up to 0.4 meV for each such atom. r²SCAN has no unique form for spins that can tilt. On 60 random magnets with small cells, in the DFT code but with older PAW data and coarser k-meshes, the spin–orbit part in its multicollinear form, which we trust less, differed from the projected form's by a median of 21%, and had the other sign for 6."}, "notes": ["In the calculated order, spins are opposed in all of the Gd–Gd pairs at 3.60 Å and in none at 4.10 Å. The real crystal's pattern can be another.", "A half-filled f shell has next to no orbital moment, so its own anisotropy is small. In our tests on gadolinium and on compounds of it and of europium, the results that passed our checks missed the measured anisotropy by up to 0.4 meV for each such atom in insulators, in r²SCAN, and by up to 1.8 in metals, in PBEsol.", "The anisotropy is for 0 K, and includes the dipolar energy. We haven't tested the orbital moments against measurements.", "The remaining notes are on the crystal's structure and ground state.", "With spin–orbit coupling a gap in r²SCAN is usually too narrow, so it needn't be nearer the real one than the gap without.", "r²SCAN can choose the wrong magnetic order, or give one to a crystal that really has none."], "caution": "Some of these results are doubtful; see the notes after them.", "values": {"anisotropy_constant_MJ_per_m3": -0.13, "anisotropy_energy_meV_per_magnetic_atom": -0.064, "easy_plane_at_right_angles_to": "c", "direction_is_clear_of_the_known_error": false, "orbital_moments_μB": {"spins along c": {"Gd": 0.023}, "spins along a": {"Gd": 0.021}}}, "structure": {"origin_choice": 2, "cell": {"a": 4.099, "c": 9.463}, "sites": [["Gd", "2c", 0.25, 0.25, 0.3875], ["Zn", "2a", 0.75, 0.25, 0], ["Sb", "2c", 0.25, 0.25, 0.8141], ["O", "2b", 0.75, 0.25, 0.5]], "relaxed_in": "r²SCAN", "starting_structure": "a calculated one, made by putting other elements into a structure from the Materials Project or the Crystallography Open Database and relaxing it with the learned potential PET-OMat"}, "ground_state": {"method": "r²SCAN", "program": "dft", "energy_above_hull_meV_per_atom": 0, "magnetic_order": "antiferromagnetic"}, "notes_on_the_results": {"notes": ["Spin–orbit coupling is added to the collinear state by second variation, and then self-consistently. In r²SCAN the spin moments within atomic spheres are Gd ±6.86 μB. Without spin–orbit coupling, and on a rough k-mesh, the gap is about 0.6 eV. With the coupling, the narrowest in the self-consistent runs is 0.42 eV.", "The spins come out lying in the plane at right angles to c. Along c they cost 0.064 meV per magnetic atom more, so K = −0.129 MJ/m³, to within about 0.028 from the k-points and their smearing. K is less than semilocal functionals can miss by for half-filled f shells, so which direction is easier isn't settled.", "In meV per magnetic atom, the energy along a less that along c is made of +0.094 from spin–orbit coupling in second variation, −0.003 from making it self-consistent and −0.155 from the dipolar fields between the atoms (without a sample's shape). Half the change in each element's spin–orbit energy is Gd +0.063, Zn −0.003, Sb −0.012, O +0.009. That splits what two elements cause together equally between them, and would add up to the first part if second order were exact. Here the shares add up to +0.057, which is far from it, so they are at best a rough guide to which element causes the anisotropy.", "Orbital moments are means over a site's atoms, projected on orthogonalised (Löwdin) atomic orbitals, in second variation, and positive where parallel to the atom's spin.", "The dipolar part is summed over the spin density of the run without spin–orbit coupling. It leaves out each atom's field on itself, taking an atom to be all the points that lie nearest to it. With touching spheres as the atoms, it would be −0.153 meV per magnetic atom, in place of −0.155.", "In its projected form, r²SCAN sees the spin density only along the direction that is being tested, so a tilt of the spins away from that direction has no exchange field.", "The finest k-mesh has 1,176 points, with a smearing of 0.05 eV. The directions are compared by their free energies at that smearing. The PAW data and the cutoff, of 594 eV, are the defaults of the DFT code.", "The remaining notes are on the crystal's structure and ground state.", "Without spin–orbit coupling, a narrow gap in r²SCAN of a compound of Sb, Te, Hg or Tl can be too wide as well as too narrow."]}, "run_times": {"this_property": ["r²SCAN single point (8 atoms, 147 k-points, spin-polarised): 20 s on 8 vCPUs (Intel Xeon).", "NumPy and SciPy, dipolar sum over the spin density: 4 s on 8 vCPUs (Intel Xeon).", "r²SCAN single point with force-theorem magnetic anisotropy, continued from the converged state (8 atoms, 147 k-points, 1,176-point k-mesh for the non-self-consistent bands, spin-polarised): 2.5 min on 8 vCPUs (Intel Xeon).", "r²SCAN+SOC single point, 2 runs (8 atoms, 1,176 k-points, non-collinear): 2.8 to 7.6 min each on 8 vCPUs (Intel Xeon).", "Together these used 1.8 vCPU-hours."]}}